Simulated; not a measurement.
{"formula": "Zn3ScAlO6", "space_group": "R3m", "property": "phonon spectrum", "method": {"name": "harmonic phonons by finite displacements in r²SCAN", "program": "The DFT code for the forces and phonopy 4.13 for the interpolation, with our own scripts for the force constants and sums", "known_error": "In our tests of r²SCAN on insulators without moments, the highest optical frequency at Γ, without any longitudinal shift, was typically 1.3% from the measured one (91 crystals) and the entropy at 298 K 1.2% (62), with nine in ten within about 6 and 4%, but one soft polar mode was 30% too low."}, "notes": ["The force constants are from frozen waves at 8 distinct wavevectors, on a superlattice that is at least 12 Å across.", "The LO–TO splitting is from Born charges and ε∞ found by perturbation theory with r²SCAN.", "The optical frequencies at Γ are without the shift of the longitudinal modes.", "The sums over the modes are given whether or not the crystal survives to each temperature, and leave out anharmonicity and thermal expansion.", "An instability between the calculated wavevectors could be missed, as could a weak one to a uniform strain.", "The Debye temperature is that of a Debye spectrum with the same mean frequency, and can lie far from the usual one, which rests on the sound waves.", "The dispersion's lines are in the reciprocal axes of the conventional cell, and run from Γ up to the wave that doubles the primitive cell. A point with * is interpolated, which is least sure for the lowest branches, and can make a real mode imaginary. At ζ = 0 the longitudinal modes have their shift for that direction.", "Wavevectors q are in the reciprocal axes of the conventional cell.", "The remaining notes are on the crystal's structure and ground state.", "The gap in r²SCAN is typically 20 to 30% too narrow, by our tests."], "structure": {"cell": {"a": 3.216, "c": 41.128}, "sites": [["Zn", "3a", 0, 0, 0], ["Zn", "3a", 0, 0, 0.1242], ["Zn", "3a", 0, 0, 0.5213], ["Sc", "3a", 0, 0, 0.2607], ["Al", "3a", 0, 0, 0.3954], ["O", "3a", 0, 0, 0.0621], ["O", "3a", 0, 0, 0.172], ["O", "3a", 0, 0, 0.3495], ["O", "3a", 0, 0, 0.4413], ["O", "3a", 0, 0, 0.5689], ["O", "3a", 0, 0, 0.9525]], "relaxed_in": "r²SCAN", "starting_structure": "a calculated one, made by putting other elements into a structure from the Materials Project or the Crystallography Open Database and relaxing it with the learned potential PET-OMat"}, "values": {"has_imaginary_modes": false, "highest_frequency_cm-1": 736, "optical_frequencies_at_gamma_cm-1": [62, 62, 73, 73, 106, 106, 172, 176, 206, 206, 273, 305, 316, 316, 385, 385, 413, 413, 450, 451, 451, 460, 460, 566, 597, 608, 608, 610, 661, 710], "highest_longitudinal_frequency_at_gamma_cm-1": 736, "frequencies_at_zone_boundary_cm-1": {"q = (0, 0, 3/2)": [32, 32, 43, 43, 80, 80, 91, 96, 106, 106, 206, 206, 230, 269, 316, 316, 319, 385, 385, 413, 413, 451, 451, 460, 460, 563, 570, 601, 608, 608, 661, 687, 736], "q = (1/2, 0, 1/2)": [99, 114, 128, 132, 133, 166, 190, 198, 214, 243, 257, 293, 329, 357, 359, 360, 407, 414, 453, 454, 466, 481, 488, 488, 505, 533, 548, 568, 579, 596, 601, 622, 666], "q = (0, 1/2, 1)": [99, 114, 127, 132, 136, 167, 182, 204, 214, 243, 257, 293, 328, 356, 359, 360, 407, 420, 451, 453, 458, 481, 488, 493, 512, 521, 558, 565, 578, 596, 601, 622, 666]}, "dispersion_cm-1": {"(ζ, 0, 0)": {"ζ = 0": [0, 0, 0, 62, 63, 73, 73, 106, 106, 172, 176, 206, 207, 273, 305, 316, 373, 385, 386, 413, 432, 450, 451, 451, 460, 550, 566, 597, 608, 610, 661, 702, 710], "ζ = 3/4": [79, 93, 96, 115, 121, 136, 160, 160, 187, 216, 250, 265, 276, 284, 332, 352, 378, 379, 425, 435, 440, 462, 470, 473, 487, 518, 574, 583, 593, 604, 627, 634, 735], "ζ = 3/2": [99, 114, 127, 132, 136, 167, 182, 204, 214, 243, 257, 293, 328, 356, 359, 360, 407, 420, 451, 453, 458, 481, 488, 493, 512, 521, 558, 565, 578, 596, 601, 622, 666]}, "(ζ, ζ, 0)": {"ζ = 0": [0, 0, 0, 62, 63, 73, 73, 106, 106, 172, 176, 206, 207, 273, 305, 316, 373, 385, 386, 413, 432, 450, 451, 451, 460, 550, 566, 597, 608, 610, 661, 702, 710], "ζ = 1/3*": [116, 148, 151, 153, 162, 163, 174, 192, 233, 245, 342, 346, 355, 363, 368, 387, 394, 397, 403, 466, 483, 497, 501, 509, 519, 529, 537, 546, 560, 585, 597, 634, 643], "ζ = 1/2": [99, 114, 127, 132, 136, 167, 182, 204, 214, 243, 257, 293, 328, 356, 359, 360, 407, 420, 451, 453, 458, 481, 488, 493, 512, 521, 558, 565, 578, 596, 601, 622, 666]}, "(0, 0, ζ)": {"ζ = 0": [0, 0, 0, 62, 62, 73, 73, 106, 106, 172, 183, 206, 206, 289, 313, 316, 316, 385, 385, 413, 413, 451, 451, 460, 460, 563, 570, 601, 608, 608, 661, 687, 736], "ζ = 3/4*": [19, 19, 47, 54, 54, 77, 77, 106, 106, 137, 206, 206, 212, 280, 316, 316, 317, 385, 385, 413, 413, 451, 451, 460, 460, 563, 570, 601, 608, 608, 661, 687, 736], "ζ = 3/2": [32, 32, 43, 43, 80, 80, 91, 96, 106, 106, 206, 206, 230, 269, 316, 316, 319, 385, 385, 413, 413, 451, 451, 460, 460, 563, 570, 601, 608, 608, 661, 687, 736]}}, "density_of_states": {"bin_width_cm-1": 40, "percent_of_modes": [0, 1, 7, 10, 6, 6, 5, 4, 6, 8, 6, 9, 9, 3, 10, 6, 2, 1, 1]}, "mean_frequency_cm-1": 370, "mean_frequency_by_element_cm-1": {"Zn": 190, "Sc": 278, "Al": 429, "O": 466}, "debye_temperature_of_the_mean_frequency_K": 710, "widest_gap_cm-1": 0, "zero_point_energy_meV_per_atom": 68.8, "vibrational_free_energy_meV_per_atom": {"50 K": 69, "100 K": 67, "200 K": 60, "298 K": 45, "600 K": -36, "1000 K": -199}, "vibrational_entropy_J_per_K_mol_atoms": {"50 K": 0.9, "100 K": 4.0, "200 K": 11.2, "298 K": 17.9, "600 K": 32.8, "1000 K": 44.9}, "isochoric_heat_capacity_J_per_K_mol_atoms": {"50 K": 2.4, "100 K": 6.8, "200 K": 14.5, "298 K": 18.8, "600 K": 23.1, "1000 K": 24.2}, "isochoric_specific_heat_at_298_K_J_per_g_K": 0.567, "mean_on_site_force_constant_N_per_m": {"Zn": 183, "Sc": 245, "Al": 331, "O": 222}, "rms_displacement_along_one_axis_at_298_K_Å": {"Zn": 0.08, "Sc": 0.068, "Al": 0.064, "O": 0.074}, "rms_displacement_along_one_axis_at_0_K_Å": {"Zn": 0.041, "Sc": 0.041, "Al": 0.043, "O": 0.052}, "rms_displacement_by_axis_at_298_K_Å": {"Zn": {"c": 0.076, "perpendicular to c": 0.081}, "Sc": {"c": 0.08, "perpendicular to c": 0.062}, "Al": {"c": 0.067, "perpendicular to c": 0.063}, "O": {"c": 0.072, "perpendicular to c": 0.075}}}, "ground_state": {"method": "r²SCAN", "program": "dft", "energy_above_hull_meV_per_atom": 38, "magnetic_order": "none"}, "notes_on_the_results": {"notes": ["The zone's boundary is listed only where a wave doubles the cell. The softest mode there has 65% of its kinetic energy on Zn, 23% on O and 11% on Al, and moves the atoms mostly perpendicular to c.", "The spectrum has no gap wider than 6 cm⁻¹."]}, "run_times": {"this_property": ["r²SCAN single point (11 atoms, 512 k-points): 22 s on 4 vCPUs (AMD EPYC).", "r²SCAN single point, 155 runs: from 11 s (11 atoms, 512 k-points) to 72 s (44 atoms, 128 k-points) on 16 vCPUs (AMD EPYC), summing to 1.7 h.", "r²SCAN DFPT permittivity and Born charges with their ground state (11 atoms, 169 k-points, further k-points of its own for the field's response): 14 s on 16 vCPUs (AMD EPYC).", "phonopy, phonon spectrum and thermal properties from given force constants (11 atoms): 13 s on 4 vCPUs (Intel Xeon).", "phonopy, phonon density of states from given force constants (11 atoms): 6 s on 4 vCPUs (Intel Xeon).", "phonopy, phonon dispersion from given force constants (11 atoms): 2 s on 4 vCPUs (Intel Xeon).", "Together these used 27 vCPU-hours."]}}